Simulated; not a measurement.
{"formula": "Zn4TeSe3", "space_group": "R3m", "property": "Seebeck coefficient against doping and temperature", "of": {"carriers": "holes"}, "method": {"name": "Boltzmann equation at a constant relaxation time, on r²SCAN's bands with spin–orbit coupling and without rVV10", "program": "The DFT code and BoltzTraP2 26.3.1", "known_error": "In our tests on 18 doped crystals with gaps under 1 eV in r²SCAN, it missed 76 measured coefficients by 24 μV/K in the median, and nine in ten by under 100. Our checks add no k-points between the lines that a note describes, so a value can occasionally be off by several times what they show, above all where many bands cross near an edge, as in a supercell."}, "notes": ["Each mass is that of one parabolic band with as many holes and the same conductivity or Seebeck coefficient. Those are of the holes alone, and count the undoped crystal's own among them.", "While one sign of carrier conducts, the coefficient depends on how the relaxation time changes with energy, and not on its length. The second set of values has scattering in proportion to the density of states, which in doped crystals missed measurements by more, nearly always falling short, and sometimes had the wrong sign.", "The highest power factor is sought among the dopings of 10¹⁷ to 10²¹ per cm³ that give the coefficient the carriers' own sign, and leave the Fermi level within 0.5 eV of the gap.", "Doping only moves the Fermi level in the static crystal's bands, which is crude at 10²¹ per cm³. Phonon drag and polarons are left out, and whether the crystal can be so doped or so heated isn't calculated.", "The remaining notes are on the crystal's structure and ground state.", "Without spin–orbit coupling, a narrow gap in r²SCAN+rVV10 of a compound of Sb, Te, Hg or Tl can be too wide as well as too narrow.", "With spin–orbit coupling a gap in r²SCAN+rVV10 is usually too narrow, so it needn't be nearer the real one than the gap without."], "caution": "Some of these results are doubtful; see the notes after them.", "structure": {"cell": {"a": 4.07, "c": 39.843}, "sites": [["Zn", "3a", 0, 0, 0], ["Zn", "3a", 0, 0, 0.2418], ["Zn", "3a", 0, 0, 0.4943], ["Zn", "3a", 0, 0, 0.7469], ["Te", "3a", 0, 0, 0.3077], ["Se", "3a", 0, 0, 0.061], ["Se", "3a", 0, 0, 0.5557], ["Se", "3a", 0, 0, 0.8083]], "relaxed_in": "r²SCAN+rVV10", "starting_structure": "a calculated one from the Alexandria database"}, "values": {"net_doping_per_cm3": [1e+18, 1e+19, 1e+20, 1e+21], "seebeck_coefficient_microvolt_per_K": {"300 K": [414, 217, 49, null], "600 K": [477, 280, 95, null], "900 K": [457, 321, 135, null]}, "seebeck_coefficient_with_scattering_by_density_of_states_microvolt_per_K": {"300 K": [399, 202, 30, null], "600 K": [454, 257, 66, null], "900 K": [null, 287, 97, null]}, "seebeck_coefficient_by_axis_microvolt_per_K": {"a": {"300 K": [414, 217, 49, null], "600 K": [477, 280, 95, null], "900 K": [476, 321, 135, null]}, "c": {"300 K": [346, null, null, null], "600 K": [null, null, 163, null], "900 K": [null, null, 286, null]}}, "conductivity_over_relaxation_time_1e18_per_ohm_m_s": {"300 K": [0.079, 0.77, 6.0, null], "600 K": [0.067, 0.66, 5.4, null], "900 K": [0.062, 0.57, 4.8, null]}, "conductivity_over_relaxation_time_by_axis_1e18_per_ohm_m_s": {"a": {"300 K": [0.12, 1.2, 9.0, null], "600 K": [0.1, 0.99, 8.1, null], "900 K": [0.091, 0.85, 7.3, null]}, "c": {"300 K": [0.00017, null, null, null], "600 K": [null, null, 0.01, null], "900 K": [null, null, 0.015, null]}}, "undoped_seebeck_coefficient_microvolt_per_K": {"600 K": null, "900 K": null}, "undoped_seebeck_coefficient_with_scattering_by_density_of_states_microvolt_per_K": {"600 K": -642, "900 K": null}, "undoped_seebeck_coefficient_by_axis_microvolt_per_K": {"a": {"600 K": null, "900 K": null}, "c": {"600 K": null, "900 K": null}}, "undoped_conductivity_over_relaxation_time_1e18_per_ohm_m_s": {"600 K": null, "900 K": null}, "undoped_conductivity_over_relaxation_time_by_axis_1e18_per_ohm_m_s": {"a": {"600 K": null, "900 K": null}, "c": {"600 K": null, "900 K": null}}, "undoped_carriers_of_each_sign_per_cm3": {"600 K": 5800000000000000.0, "900 K": 1.3e+17}, "fermi_level_below_the_valence_band_top_eV": {"300 K": [-0.07, 0.0, 0.13, null], "600 K": [-0.18, -0.06, 0.12, null], "900 K": [-0.32, -0.13, 0.09, null]}, "conductivity_mass_in_electron_masses": {"300 K": [0.36, 0.36, 0.47, null], "600 K": [0.42, 0.43, 0.52, null], "900 K": [0.49, 0.5, 0.58, null]}, "seebeck_mass_in_electron_masses": {"300 K": [0.54, 0.52, 0.36, null], "600 K": [0.44, 0.43, 0.37, null], "900 K": [0.41, 0.4, 0.38, null]}, "highest_power_factor_over_relaxation_time_1e10_W_per_m_K2_s": {"300 K": 3.8, "600 K": 6.7, "900 K": 9.4}, "doping_at_that_power_factor_per_cm3": {"300 K": 2e+19, "600 K": 3e+19, "900 K": 6e+19}, "seebeck_coefficient_at_that_power_factor_microvolt_per_K": {"300 K": 172, "600 K": 177, "900 K": 175}, "gap_of_these_bands_eV": 0.78}, "ground_state": {"method": "r²SCAN+rVV10", "program": "dft", "energy_above_hull_meV_per_atom": 23, "magnetic_order": "none"}, "notes_on_the_results": {"notes": ["The undoped crystal's own electrons and holes change the coefficient by 10 μV/K or more up to 10¹⁸ per cm³ at 900 K, and the second set's often at heavier doping and lower temperature too. Those values hang on the gap, and on giving electrons and holes the same relaxation time. r²SCAN usually makes a gap too narrow. HSE06 gives these bands a gap of 1.24 eV.", "The bands have a gap of 0.78 eV, against a gap of 1.05 eV without spin–orbit coupling.", "The sums count the calculated bands' states within 1.2 eV of the band edges, with BoltzTraP2's limit on the Fermi function's argument (fd._FD_XMAX) set to 60. For the second set, our script finds the mean squared velocity at each energy in bins of 0.005 meV, on up to eight randomly shifted k-meshes.", "BoltzTraP2 interpolated the bands from 480 k-points that symmetry leaves distinct, and misses further points near the edges by about 1 meV. The crystal's lattice planes lie up to 13.3 Å apart, so each k-point near a band edge was put on a line of 16 across the zone, at right angles to those planes. As a check, the sums were repeated with lines of half as many, and with a Fourier series that is smoother from one line to the next, each time with other random shifts. That changes the given tables of Seebeck coefficients and conductivities by 5% or less, with a coefficient's size taken as at least 86 μV/K and at most 500. Any that it changes by over 5%, or doesn't give, is null, as is an axis's coefficient wherever its conductivity is. So is any mass or power factor that rests on one, or itself changes by over 10%, or whose best doping isn't settled.", "The undoped values hang on the gap, and the coefficient above all on the assumption that electrons and holes have the same relaxation time. At 600 K they hold only for a perfect crystal, since a real one's defects can outnumber so few carriers. At 300 K so few carriers cross the gap that they aren't given.", "A Seebeck coefficient is also null where the Fermi level would lie over 0.5 eV beyond the gap, which wasn't calculated.", "The values without an axis are for grains of all orientations side by side. It can conduct under 5% as well along c as it does at best, so the coefficient there is of little use, and a few carriers of the other sign can set it."]}, "run_times": {"this_property": ["r²SCAN single point, 2 runs (8 atoms): 8 s (64 k-points) and 9 s (256 k-points) on 4 vCPUs.", "r²SCAN single point with band energies, 2 runs (8 atoms, 64 k-points): 7 s (bands at 3 k-points) and 22 s (bands at 48 k-points) on 4 vCPUs (Intel Xeon).", "r²SCAN+SOC single point with band energies, 4 runs (8 atoms, 64 k-points): from 11 s (bands at 30 k-points) to 18 s (bands at 42 k-points) on 16 vCPUs (AMD EPYC), summing to 57 s.", "r²SCAN+SOC single point with band energies, 2 runs (8 atoms, 64 k-points, bands at 191 k-points): 4.4 to 6.3 min each on 4 vCPUs (Intel Xeon).", "BoltzTraP2, band interpolation and Boltzmann transport, 3 runs (8 atoms, 12 bands): from 25 s (256 irreducible k-points) to 31 s (480 irreducible k-points) on 4 vCPUs (AMD EPYC), summing to 83 s.", "Together these used 67 vCPU-minutes."]}}